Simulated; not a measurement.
{"formula": "CsSrLaBr6", "space_group": "P-31c", "property": "Bader charges", "method": {"name": "r²SCAN+rVV10, with Bader's analysis of the density", "program": "our DFT code", "known_error": "In our tests on over 100 crystals, our DFT code's and VASP's mean charges of an element differed by 0.01 e in the median, and by about 0.3 e at most, in perchlorates, where our DFT code's match a calculation with all the electrons."}, "notes": ["A Bader charge is not an oxidation state: in a salt it's usually smaller, and in an alloy it also counts how the atoms share the space.", "Our own script averages the atoms' charges, and gives any maximum of the density on a bond between two like atoms of a non-metal or metalloid to those atoms.", "The remaining notes are on the crystal's structure and ground state.", "The gap of a halide in r²SCAN+rVV10 is typically 25 to 35% too narrow, by our tests."], "values": {"mean_charges_e": {"Cs": 0.87, "Sr": 1.59, "La": 2.02, "Br": -0.75}, "mean_basin_volumes_Å3": {"Cs": 40.8, "Sr": 19.6, "La": 21.9, "Br": 46.1}}, "structure": {"cell": {"a": 7.881, "c": 14.411}, "sites": [["Cs", "2b", 0, 0, 0], ["Sr", "2c", "1/3", "2/3", 0.25], ["La", "2d", "2/3", "1/3", 0.25], ["Br", "12i", 0.0085, 0.389, 0.6309]], "relaxed_in": "r²SCAN+rVV10", "starting_structure": "a calculated one from the Alexandria database"}, "ground_state": {"method": "r²SCAN+rVV10", "program": "our DFT code", "energy_above_hull_meV_per_atom": 79, "magnetic_order": "none"}, "notes_on_the_results": {"notes": ["The basins leave out 7% of the cell, where the density is under 0.001 electrons per bohr³."]}, "run_times": {"this_property": ["Our DFT code, r²SCAN+rVV10 single point with Bader charges (18 atoms, 75 k-points): 27 s on 16 vCPUs (Intel Xeon)."]}}